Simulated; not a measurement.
{"subject": "a clean grain boundary", "material": "Mo (bcc)", "boundary": "Σ3 (441)/(225)[1-10] asymmetric tilt boundary", "method": "Plane-wave PAW DFT in our DFT code, at 0 K, without vibrations or spin–orbit coupling. The cell is a periodic bicrystal of 91 atoms, with two equivalent boundaries about 13 Å apart. r²SCAN relaxed its atoms (to 0.01 eV/Å, from a shaken start in place of the program's test for saddles) and its third vector, with the other two held at r²SCAN's bulk lattice. The boundary's energy is the bicrystal's excess over the perfect crystal, on the same k-points in the plane. The work of separation is the energy to part one boundary into two faces in the same repeat, so it has no plastic work and no larger reconstruction. The faces are as the cut leaves them, and may keep part of the boundary. r²SCAN relaxed the faces on a coarser mesh, and their energy is on the bicrystal's. The values in PBEsol and RPBE are single points on r²SCAN's structures, scaled evenly to each method's own bulk volume. The bicrystal's mesh has 64 k-points, a Gaussian smearing of 0.15 eV is extrapolated to none, and the smooth cutoff's middle is 450 eV in r²SCAN, 450 eV in PBEsol and 450 eV in RPBE. The search for lower electronic states was on for these energies.", "search": "Potentials only proposed the structures. 1,682 trials, many with annealing, varied the grains' slide and the boundary's number of atoms, in repeats of up to 2 coincidence cells. Most ran on the learned potential NEP89, and the learned potential PET-MAD ranked the best. The first two searches, which were independent, ended on the same energy. r²SCAN relaxed 4 candidates, and this is the lowest that ended soundly, or the simplest within 0.003 J/m² plus 0.7% of it. The cut is the weakest that the potential found among 77 flat and wavy ones, with the two weakest compared in r²SCAN.", "lab_check": "This sort missed its lab check, of clean boundaries in metals. The median of three of our higher-energy boundaries stood for a polycrystal. The energies were measured hot, and ours are at 0 K. Works of separation are unchecked.", "our_tests": "These are of samples from all our crystals. Of 62 boundaries searched again, about three times as long and from other seeds, 4 fell by 3 to 5% in energy and no other by over 1%. In 30, grains 1.7 times as thick changed the energy by 1.3% on average (at most 6.5%), and the excess volume by 0.03 Å (10% of its mean). Relaxing 13 again, with no symmetry and the program's own tolerances and test for saddles, left 12 within 0.5%, while one grain of the other transformed. On six, VASP's r²SCAN was within 3% of our DFT code's in the work of separation, and in the energy within 4%, or 0.003 J/m² for a twin of 0.02.", "geometry": {"disorientation_deg": 60.0, "lower_grain's_directions": {"x": "[1-10]", "y": "[11-8]"}, "r²SCAN_lattice_constants_A": [3.151, 3.151, 3.151], "in_series": ["the misorientation of the (111) twin, on other planes through [1-10], at 25.2° (the plane's inclination to (111))"]}, "boundary_energy_J_m2": {"r²SCAN": 1.892, "PBEsol": 1.834, "RPBE": 1.677}, "work_of_separation_J_m2": {"r²SCAN": 4.75, "PBEsol": 5.06, "RPBE": 4.12}, "agreement": "The methods agree on the sign of the boundary's energy, and span 11% of r²SCAN's value. The methods agree on the sign of the work of separation, and span 20% of r²SCAN's value.", "r²SCAN_form": {"about": "A bond joins atoms within 3.8 Å. An atom is disturbed if its nearest shells, of twelve or more atoms, lie, as a root mean square, over a tenth of the shortest bond from their places in either grain. A hole's radius is the distance from its middle to the nearest nucleus. Counts are for one boundary.", "excess_volume_A3_per_A2": 0.24, "repeat_in_coincidence_cells": 1, "repeat's_area_A2": 57.0, "the_boundary's_plane_is": "no mirror or glide plane", "disturbed_atoms_per_nm2": 33.3, "net_bonds_missing_per_nm2": 21.0, "bonds_cut_in_separation_per_nm2": 52.6, "shortest_distances_A": {"bicrystal": {"Mo–Mo": 2.45}, "bulk": {"Mo–Mo": 2.73}}, "roomiest_hole's_radius_A": {"bicrystal": 2.13, "bulk": 1.76}}, "r²SCAN_sites": {"about": "The 12 most disturbed of the boundary's unlike sites, and then the bulk's.", "columns": ["element", "height_over_the_boundary_A", "in_each_repeat", "bonds", "shortest_bond_A", "mean_bond_A", "voronoi_volume_A3", "bader_charge_e"], "rows": [["Mo", -0.08, 1, 11, 2.46, 2.78, 15.3, -0.21], ["Mo", 0.74, 1, 11, 2.46, 2.78, 15.3, -0.22], ["Mo", -0.72, 1, 11, 2.45, 2.79, 15.5, -0.2], ["Mo", 1.48, 1, 11, 2.45, 2.79, 15.5, -0.19], ["Mo", -0.15, 1, 14, 2.82, 3.01, 18.3, 0.14], ["Mo", -1.53, 1, 12, 2.46, 2.83, 15.4, -0.14], ["Mo", -2.32, 1, 12, 2.46, 2.84, 15.5, -0.13], ["Mo", 0.73, 1, 14, 2.71, 2.97, 17.4, 0.09], ["Mo", 1.53, 1, 14, 2.73, 2.98, 17.5, 0.09], ["Mo", -1.03, 1, 14, 2.73, 2.94, 16.7, 0.09], ["Mo", -1.87, 1, 14, 2.72, 2.94, 16.8, 0.08], ["Mo", -1.63, 1, 13, 2.66, 2.94, 17.1, 0.06], ["Mo", "bulk", null, 14, 2.73, 2.91, 15.6, 0.0]]}, "r²SCAN_other_forms": [{"repeat_in_coincidence_cells": 2, "boundary_energy_J_m2": 2.027, "excess_volume_A3_per_A2": 0.24}, {"repeat_in_coincidence_cells": 1, "boundary_energy_J_m2": 2.118, "excess_volume_A3_per_A2": 0.26}], "r²SCAN_structure": {"about": "The relaxed bicrystal, in Cartesian Å. One boundary lies at z = 12.72, and the other at about -1.", "cell": [[4.456, 0.0, 0.0], [-2.228, 12.799, 0.0], [-2.228, 3.448, 25.441]], "atoms": ["Mo 2.23 7.01 0.01", "Mo 0.00 5.41 0.50", "Mo 2.23 3.90 0.61", "Mo 0.00 2.35 0.85", "Mo 2.23 0.74 1.30", "Mo 2.23 12.02 1.45", "Mo 0.00 10.48 1.72", "Mo 2.23 8.92 2.02", "Mo 0.00 7.38 2.28", "Mo 2.23 5.82 2.56", "Mo 0.00 4.26 2.85", "Mo 2.23 2.73 3.10", "Mo 0.00 1.17 3.38", "Mo 0.00 12.41 3.67", "Mo 2.23 10.87 3.92", "Mo 0.00 9.31 4.19", "Mo 2.23 7.75 4.48", "Mo 0.00 6.21 4.76", "Mo 2.23 4.65 5.02", "Mo 0.00 3.10 5.29", "Mo 2.23 1.56 5.58", "Mo -2.23 12.80 5.85", "Mo 0.00 11.24 6.12", "Mo 2.23 9.70 6.40", "Mo 0.00 8.15 6.68", "Mo 2.23 6.59 6.94", "Mo 0.00 5.05 7.22", "Mo 2.23 3.49 7.51", "Mo 0.00 1.93 7.78", "Mo 0.00 13.19 8.03", "Mo -2.23 11.63 8.32", "Mo 0.00 10.07 8.60", "Mo 2.23 8.53 8.85", "Mo 0.00 6.98 9.14", "Mo 2.23 5.42 9.42", "Mo 0.00 3.88 9.68", "Mo 2.23 2.32 9.97", "Mo -2.23 13.57 10.25", "Mo 0.00 12.06 10.40", "Mo -2.23 10.44 10.85", "Mo 0.00 8.90 11.09", "Mo 2.23 7.38 11.20", "Mo 0.00 5.79 11.69", "Mo 2.23 4.22 11.92", "Mo 0.00 2.75 12.00", "Mo 0.00 13.87 12.57", "Mo 0.00 11.05 12.64", "Mo -2.23 9.15 13.45", "Mo 2.23 6.41 13.46", "Mo -2.23 11.84 13.78", "Mo -2.23 14.46 14.20", "Mo 0.00 4.47 14.25", "Mo 0.00 7.18 14.62", "Mo 0.00 9.84 14.87", "Mo 0.00 12.60 15.16", "Mo 2.23 2.51 15.41", "Mo 2.23 5.18 15.67", "Mo -2.23 7.96 15.99", "Mo -2.23 10.66 16.24", "Mo -2.23 13.36 16.54", "Mo 0.00 3.28 16.78", "Mo 0.00 5.99 17.05", "Mo 0.00 8.71 17.35", "Mo 0.00 11.42 17.60", "Mo 0.00 14.14 17.89", "Mo 2.23 4.05 18.14", "Mo -2.23 6.75 18.40", "Mo -2.23 9.50 18.74", "Mo -2.23 12.19 19.00", "Mo -2.23 14.90 19.25", "Mo 0.00 4.83 19.54", "Mo 0.00 7.53 19.79", "Mo 0.00 10.25 20.09", "Mo 0.00 12.96 20.36", "Mo 2.23 2.89 20.60", "Mo -2.23 5.59 20.90", "Mo -2.23 8.29 21.15", "Mo -2.23 11.07 21.47", "Mo -2.23 13.74 21.73", "Mo 0.00 3.65 21.98", "Mo 0.00 6.41 22.27", "Mo 0.00 9.07 22.52", "Mo 0.00 11.77 22.89", "Mo 0.00 14.59 22.94", "Mo -2.23 4.41 23.36", "Mo -2.23 9.83 23.68", "Mo -2.23 7.09 23.69", "Mo 0.00 5.19 24.50", "Mo -2.23 15.18 24.57", "Mo 0.00 13.50 25.14", "Mo -2.23 12.02 25.22"]}, "run_times": ["search for the boundary's low forms, on the learned potential NEP89 (in LAMMPS) and the learned potential PET-MAD, 2 runs: 638 to 991 s each on 16 vCPUs (AMD EPYC).", "r²SCAN relaxation of the bulk, in our DFT code (1 atoms): 12 s on 16 vCPUs (AMD EPYC).", "r²SCAN relaxation of one form of the boundary, with single points of it and of the perfect crystal, in our DFT code, 3 runs (91 to 95 atoms): 370 to 656 s each on 16 vCPUs (AMD EPYC).", "r²SCAN relaxation of one form of the boundary, with single points of it and of the perfect crystal, in our DFT code (198 atoms): 851 s on 32 vCPUs (Intel Xeon).", "r²SCAN single points of the bicrystal and the perfect crystal, in our DFT code, 2 runs (91 to 95 atoms): 3,598 to 4,167 s each on 16 vCPUs (AMD EPYC).", "search for the weakest cut, on the learned potential PET-MAD (91 atoms): 54 s on 16 vCPUs (AMD EPYC).", "r²SCAN relaxation and single point of the cleaved cell, in our DFT code, 2 runs (91 atoms): 1,165 to 1,591 s each on 32 vCPUs (Intel Xeon).", "PBEsol relaxation of the bulk, in our DFT code (1 atoms): 13 s on 16 vCPUs (AMD EPYC).", "PBEsol single points of the bicrystal and the perfect crystal, in our DFT code (91 atoms): 2,171 s on 16 vCPUs (AMD EPYC).", "PBEsol single point of the cleaved cell, in our DFT code (91 atoms): 553 s on 32 vCPUs (AMD EPYC).", "RPBE relaxation of the bulk, in our DFT code (1 atoms): 13 s on 16 vCPUs (AMD EPYC).", "RPBE single points of the bicrystal and the perfect crystal, in our DFT code (91 atoms): 2,195 s on 16 vCPUs (AMD EPYC).", "RPBE single point of the cleaved cell, in our DFT code (91 atoms): 620 s on 32 vCPUs (AMD EPYC).", "r²SCAN single points of the bicrystal and the perfect crystal, in our DFT code, in which at least one calculation stopped for want of memory: 2,015 s on 32 vCPUs (Intel Xeon).", "r²SCAN single points of the bicrystal and the perfect crystal, in our DFT code (198 atoms): 2,400 s on 32 vCPUs (AMD EPYC)."]}